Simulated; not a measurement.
{"formula": "Hf5Te4", "space_group": "I4/m", "property": "dilute substitutional solute", "of": {"solute": "Cr"}, "method": {"name": "r²SCAN supercell, relaxed in a fixed cell and corrected for its strain", "program": "dft", "known_error": "In pure non-magnetic metals, plain r²SCAN missed 22 measured heats of solution by 0.13 eV on average and up to 0.5, 32 changes of volume by 0.6 Å³ and up to 3.8, with transition metals' the worst, and 18 bindings with a vacancy by 0.07 eV and up to 0.2, and all three heats at saturation were 0.3 to 0.7 eV too high; no compound was checked."}, "notes": ["One atom of Cr took the place of one of Hf or Te in a supercell of 54 atoms that repeats every 10.7 Å, and the atoms were relaxed in the fixed cell. Each of three unlike sites was calculated.", "An element's sites are numbered in the order in which the structure lists them.", "The values leave out spin–orbit coupling."], "values": {"replaces": "Hf", "site": ["Hf", "8h", 0.3106, 0.3691, 0], "heat_of_solution_from_its_element_eV": 1.09, "chemical_potential_of_the_replaced_atom_for_that_heat_from_its_element_eV": -0.25, "heat_of_solution_at_saturation_eV": 1.09, "change_of_volume_Å3_per_solute_atom": -0.4, "solute_moment_μB": 3.6}, "structure": {"cell": {"a": 10.708, "c": 3.802}, "sites": [["Hf", "2a", 0, 0, 0], ["Hf", "8h", 0.3106, 0.3691, 0], ["Te", "8h", 0.0524, 0.2836, 0]], "relaxed_in": "r²SCAN", "starting_structure": "a calculated one from the Materials Project"}, "ground_state": {"method": "r²SCAN", "program": "dft", "energy_above_hull_meV_per_atom": 27, "magnetic_order": "none"}, "notes_on_the_results": {"notes": ["Its heat of solution on Hf2 is 1.09 eV, counted from antiferromagnetic bcc Cr (space group Im-3m). By these energies the host lies above a mixture of other phases, and so can't grow in equilibrium. The conditions that those would set stand in for its growth, with a chemical potential, counted from the element at 0 K, of −0.25 eV for Hf. The heat would be 1.20 eV on Hf1 and 2.28 eV on Te. None of the compounds of Cr that were calculated would form first in that growth, so the heat at saturation is the same. The higher the heat at saturation, the less dissolves. The host lies 27 meV per atom above its competing phases of other formulas, and is taken as level with them for the chemical potentials, which is a convention: setting them by the host and some of those phases could move a heat by many times that much. r²SCAN puts the magnetic metal Cr too low in energy beside many of its compounds, so a heat that is counted from it may be some tenths of an eV too high, above all where the solute loses its moment.", "With the Cr on Hf2, relaxing moves the nearest atoms: 5 Te by 0.04 Å inwards on average; 4 Hf by 0.03 Å outwards on average. The Cr ends 0.05 Å off the site, and as nearest neighbours has 5 Te at 2.86 to 2.90 Å and 6 Hf at 3.09 to 3.52 Å. By the cell's stress and the host's bulk modulus, each atom of Cr would shrink the crystal by 0.4 Å³, or 2% of a mean atom's volume. The Cr has a moment of 3.65 μB. A real solute's may fluctuate or be screened, which this calculation can't show, and its size and heat depend on it. The cell has a net moment of 2.71 μB, along the solute's.", "On Hf1 the Cr would change the volume by −4.0 Å³, has a moment of 3.71 μB, and has 8 Hf at 3.08 Å and 4 Te at 3.12 Å. On Te it would change the volume by −4.1 Å³, has a moment of 3.55 μB, and has 6 Hf at 2.79 to 3.02 Å.", "No site between the atoms was calculated. Each cell was relaxed again after the Cr had been pushed 0.3 Å off its place, so that no symmetry could hold it. That gained no more than 0.02 eV. A lower form may still have been missed. Zero-point motion and the entropy of vibrations are left out."]}, "run_times": {"this_property": ["Choice of a supercell: 3 s on 16 vCPUs (AMD EPYC).", "r²SCAN single point (9 atoms, 648 k-points): 7 s on 16 vCPUs (AMD EPYC).", "r²SCAN single point, 8 runs: from 13 s (9 atoms, 648 k-points) to 11 min (54 atoms, 108 k-points, spin-polarised) on 16 vCPUs (AMD EPYC), summing to 34 min.", "r²SCAN relaxation in a fixed cell, 12 runs (54 atoms, 3×3×3 k-mesh): from 37 s (4 steps) to 11 min (spin-polarised, 7 steps) on 16 vCPUs (AMD EPYC), summing to 55 min.", "Together these used 24 vCPU-hours.", "Its runs, timed or not, include those on the perfect crystal, but not any shared ones behind its elements' energies and its competing phases."]}}